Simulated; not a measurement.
{"formula": "Ni3InN", "space_group": "Pm-3m", "property": "electric field gradients and quadrupole couplings", "method": {"name": "r²SCAN", "program": "our DFT code", "known_error": "In our tests on 74 crystals, 83 quadrupole couplings of various elements lay typically 10% from the measured ones, and within 25% four times in five, though small ones can be far off."}, "notes": ["The gradients are for atoms at rest. Vzz is the tensor's principal value of largest size. A coupling is the size of eQVzz/h, for the isotope's tabulated quadrupole moment Q (Stone, IAEA, INDC(NDS)-0833, 2021).", "Spin–orbit coupling is left out, which can move the gradients at and beside In. In our tests it moved some heavy elements' by next to nothing, and Bi's in Bi₂Se₃ by over half.", "The gradient at Ni is less sure than the known error says. In our repeats of gradients over 0.3 × 10²¹ V/m² that passed our other checks, our DFT code's and VASP's sizes differed by over a quarter at 17 of 48 sites of Ni and 12 of 44 of Ir, against 4% of all others."], "structure": {"cell": {"a": 3.837}, "sites": [["Ni", "3c", 0, 0.5, 0.5], ["In", "1a", 0, 0, 0], ["N", "1b", 0.5, 0.5, 0.5]], "relaxed_in": "r²SCAN", "starting_structure": "a calculated one from the Materials Project"}, "values": {"sites": {"Ni": {"Vzz_1e21_V_per_m2": 2.73, "asymmetry": 0.0, "Vzz_axis": "along ⟨100⟩ (towards a neighbouring N)", "isotope": "61Ni", "quadrupole_coupling_size_MHz": 10.7, "highest_NQR_line_MHz": 5.34}, "In": {"Vzz_1e21_V_per_m2": 0.0}, "N": {"Vzz_1e21_V_per_m2": 0.0}}}, "ground_state": {"method": "r²SCAN", "program": "our DFT code", "energy_above_hull_meV_per_atom": 0, "magnetic_order": "none"}, "notes_on_the_results": {"notes": ["By Löwdin's projections, Ni's d orbitals hold 8.84 electrons, and dxy + dx²−y² − (dxz + dyz)/2 − dz² is +0.44, with z along the axis of Vzz. These counts move charge from anions to cations, so they compare only between sites with like neighbours, and to about 0.03 electron. A positive imbalance makes Vzz more positive, but uneven p orbitals, which aren't counted, often outweigh it."]}, "run_times": {"this_property": ["Our DFT code, r²SCAN single point with electric field gradients, 2 runs (5 atoms): 8 s (3,456 k-points) and 12 s (6,750 k-points) on 4 vCPUs (AMD EPYC).", "Our DFT code, r²SCAN single point (5 atoms, 1,458 k-points): 6 s on 4 vCPUs (AMD EPYC).", "Together these used 1.7 vCPU-minutes."]}}